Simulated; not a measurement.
{"formula": "C8H16N2O8S2", "space_group": "P-1", "property": "Bader charges", "method": {"name": "r²SCAN+rVV10, with Bader's analysis of the density", "program": "our DFT code", "known_error": "In our tests on over 100 crystals, our DFT code's and VASP's mean charges of an element differed by 0.01 e in the median, and by about 0.3 e at most, in perchlorates, where our DFT code's match a calculation with all the electrons."}, "notes": ["Sites are numbered by element in the order of the structure's list, and are given only where an element's atoms differ by 0.05 e or more.", "A Bader charge is not an oxidation state: in a salt it's usually smaller, and in an alloy it also counts how the atoms share the space.", "Our own script averages the atoms' charges, and gives any maximum of the density on a bond between two like atoms of a non-metal or metalloid to those atoms.", "The remaining notes are on the crystal's structure and ground state.", "In a crystal of molecules, the gap in r²SCAN+rVV10 was typically 35 to 45% narrower than by G₀W₀ in our tests."], "values": {"mean_charges_e": {"C": 0.93, "H": 0.32, "O": -1.26, "N": -1.14, "S": -0.04}, "charges_of_unlike_sites_e": {"C1": 0.31, "C2": -0.09, "C3": 1.75, "C4": 1.73, "H1": 0.12, "H2": 0.09, "H3": 0.52, "H4": 0.51, "H5": 0.1, "H6": 0.03, "H7": 0.49, "H8": 0.66}, "mean_basin_volumes_Å3": {"C": 6.1, "H": 3.9, "O": 15.6, "N": 11.6, "S": 27.9}}, "structure": {"cell": {"a": 5.23, "b": 6.452, "c": 10.194, "alpha": 88.34, "beta": 77.26, "gamma": 70.9}, "sites": [["C", "2i", 0.0484, 0.0066, 0.2218], ["C", "2i", 0.069, 0.1951, 0.1321], ["C", "2i", 0.1348, 0.4141, 0.5132], ["C", "2i", 0.3264, 0.8825, 0.2554], ["H", "2i", 0.0062, 0.1141, 0.8297], ["H", "2i", 0.1223, 0.3143, 0.1847], ["H", "2i", 0.1532, 0.7766, 0.6128], ["H", "2i", 0.1695, 0.0323, 0.5828], ["H", "2i", 0.2327, 0.1301, 0.0425], ["H", "2i", 0.2626, 0.4585, 0.8938], ["H", "2i", 0.3651, 0.8677, 0.6756], ["H", "2i", 0.5037, 0.6693, 0.3761], ["O", "2i", 0.2265, 0.2319, 0.4508], ["O", "2i", 0.2395, 0.4755, 0.5992], ["O", "2i", 0.3056, 0.7623, 0.3599], ["O", "2i", 0.4551, 0.1107, 0.8148], ["N", "2i", 0.1724, 0.9145, 0.654], ["S", "2i", 0.2598, 0.6637, 0.9164]], "relaxed_in": "r²SCAN+rVV10", "starting_structure": "a measured one from the Crystallography Open Database"}, "ground_state": {"method": "r²SCAN+rVV10", "program": "our DFT code", "energy_above_hull_meV_per_atom": 130, "magnetic_order": "none"}, "run_times": {"this_property": ["Our DFT code, r²SCAN+rVV10 single point with Bader charges (36 atoms, 140 k-points): 19 s on 16 vCPUs (AMD EPYC)."]}}